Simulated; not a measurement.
{"formula": "Rb3PuNb2O8", "space_group": "P-3m1", "property": "altermagnetism and spin splitting", "method": {"name": "r²SCAN+U (U = 1 eV on Pu)", "program": "dft", "known_error": "Its classing of a given order agreed with a second analysis for all 137 antiferromagnets in our tests, so it is as sure as the calculated order and structure."}, "notes": ["These values belong to the calculated collinear order, which may well not be the real one, and another order would have others.", "The values leave out spin–orbit coupling.", "The remaining notes are on the crystal's structure and ground state.", "The moments on plutonium are the spins alone, without the orbital moment, which opposes the spin and is usually as large or larger. The real moments on plutonium, and their order, may be quite different, or they may vanish. With five 5f electrons plutonium's real moment is about 1 μB at most, and with six it is zero, so a larger spin here doesn't mean a larger real moment.", "With spin–orbit coupling a gap in r²SCAN+U is usually too narrow, so it needn't be nearer the real one than the gap without.", "r²SCAN+U can choose the wrong magnetic order, or give one to a crystal that really has none."], "caution": "The crystal's structure or ground state is in some doubt; see the notes after the results.", "structure": {"cell": {"a": 6.263, "c": 7.972}, "sites": [["Rb", "1a", 0, 0, 0], ["Rb", "2d", "1/3", "2/3", 0.3225], ["Pu", "1b", 0, 0, 0.5], ["Nb", "2d", "1/3", "2/3", 0.766], ["O", "2d", "1/3", "2/3", 0.9904], ["O", "6i", 0.1722, 0.8278, 0.6806]], "relaxed_in": "r²SCAN+U (U = 1 eV on Pu)", "starting_structure": "a calculated one from the Alexandria database"}, "values": {"is_altermagnet": false, "largest_spin_moment_within_a_sphere_μB": 4.4}, "ground_state": {"method": "r²SCAN+U", "program": "dft", "energy_above_hull_meV_per_atom": 3, "magnetic_order": "antiferromagnetic", "kind_of_order_is_decided_in_this_method": false}, "notes_on_the_results": {"notes": ["In the calculated order, spins are opposed in 2/3 of the Pu–Pu pairs at 6.26 Å and in all at 7.97 Å. The real crystal's pattern can be another.", "It isn't an altermagnet, since a translation takes one spin's atoms to the other's, which makes the two spins' bands the same at every k-point. None of the orders that were searched is one.", "The remaining notes are on the crystal's structure and ground state.", "The magnetic order is undecided, since the lowest states are too close to rank with confidence.", "The gap depends on the order: in r²SCAN+U and on the same k-points, another state, with a net moment of 5.0 μB per formula unit, has a gap that is 0.13 eV narrower.", "An order of the f orbitals strains the crystal by up to 0.4% and shifts atoms by up to 0.02 Å, which is averaged out in the structure that is given."]}}